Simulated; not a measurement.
{"formula": "Rb2S2", "space_group": "P-62m", "property": "point defect", "of": {"defect": "interstitial H"}, "method": {"name": "r²SCAN+rVV10 supercell at one k-point, searched from several starting structures in PBEsol, corrected for its size, and set against HSE06's band edges", "program": "VASP 6.6.1, with our DFT code for the band edges and the permittivity, and pydefect 0.10.1 for the correction", "known_error": "This sort of defect wasn't checked systematically, but donors' levels deeper than 0.1 eV were 0.4 eV from measured ones on average, and anion vacancies' 0.6 eV, and localised holes were up to 0.8 eV too deep; formation energies were 0.5 eV off for Schottky and Frenkel pairs, nearly all in halides, and a like calculation of neutral oxygen vacancies was 0.8 eV off."}, "notes": ["Charges from +1 to −1 were calculated, in a supercell of 48 atoms whose images lie 10.7 Å apart. There, at one mean-value k-point, away from Γ, VASP relaxed 13 defect structures with PBEsol, and then, with r²SCAN+rVV10, the best at each charge that the defect held. A relaxation stops, often at its first step in the second functional, once it is predicted to gain under 4 meV more in the first or 8 meV in the second, and that gain is counted. One that runs out of steps may have up to 50 meV left. The size correction (after Kumagai and Oba) uses a static permittivity of 4.7 to 6.4 by axis.", "Only its likeliest places were calculated, so a lower one may have been missed. Only the nearest neighbours are listed, so longer bonds may be left out. HSE06 often makes so wide a gap too narrow, by a few tenths of an eV or, in the widest, by over 2 eV, so levels may lie further from one edge or both than is given, and one just inside the true gap may be missed. The edges' error also passes into the formation energies of charged states, and of those with a shallow or localised carrier.", "The remaining notes are on the crystal's structure and ground state.", "The gap in r²SCAN+rVV10 is typically 20 to 30% too narrow, by our tests."], "caution": "Some of these results are doubtful; see the notes after them.", "values": {"host_band_gap_eV": 2.67, "stable_charges": [1, 0, -1], "transition_levels": [{"charges": "+1/0", "above_valence_band_eV": null, "below_conduction_band_eV": null}, {"charges": "0/-1", "above_valence_band_eV": 1.33, "below_conduction_band_eV": 1.34, "kind": "hole localised at the defect"}], "formation_energy_with_fermi_level_at_valence_band_top_eV": {"+1": 0.61, "0": 0.95, "-1": 2.28}, "formation_energy_with_fermi_level_in_mid_gap_eV": 0.94, "growth_for_these_energies": {"favours_the_defect": "most", "chemical_potentials_from_elements_at_0_K_eV": {"H": -0.71}, "in_equilibrium_with": ["H₂ gas at 1000 K and 1 bar"]}, "unpaired_electrons": {"+1": 0, "0": 1, "-1": 0}, "capture_of_a_carrier": {"charge_before": 0, "captures": "electron", "zero_phonon_line_eV": 1.34, "relaxation_energy_eV": 0.79, "mean_phonon_energy_meV": 28, "huang_rhys_factor": 28.2, "classical_barrier_to_nonradiative_capture_eV": 0.1, "emission_peak_if_radiative_eV": 0.55, "emission_width_at_300_K_eV": 0.5}}, "structure": {"cell": {"a": 8.855, "c": 5.981}, "sites": [["Rb", "3f", 0.3054, 0, 0], ["Rb", "3g", 0.6408, 0, 0.5], ["S", "2e", 0, 0, 0.3228], ["S", "4h", "1/3", "2/3", 0.1786]], "relaxed_in": "r²SCAN+rVV10", "starting_structure": "a calculated one from the Materials Project"}, "ground_state": {"method": "r²SCAN+rVV10", "program": "our DFT code", "energy_above_hull_meV_per_atom": 0, "magnetic_order": "none"}, "notes_on_the_results": {"notes": ["Aligned by the mean electrostatic potential, HSE06's valence-band top lies 0.43 eV below r²SCAN+rVV10's, and its conduction-band bottom 0.40 eV above r²SCAN+rVV10's, whose gap is 1.85 eV with the supercell's settings. Unless it is said below, a deep level stays put while those edges move, so its depth changes by that edge's shift.", "The level (+1/0) isn't settled, since if the localised hole comes out too deep, it comes out too near the valence band. The crossing (+1/−1) doesn't depend on that, and lies 0.83 eV above the valence-band top. At the level (0/−1) the hole is localised on a pair of S that were 3.36 Å apart. Its energy is taken from the orbital that it empties, in the distorted cell with that orbital filled, since r²SCAN would spread it out, and moves with the valence-band top from r²SCAN to HSE06.", "At a charge of +1, it has 1 S at 1.37 Å. At a charge of −1, it has 1 S at 1.37 Å. At a charge of 0 the defect has the localised hole. It is shared by two S, which close from 3.36 to 2.80 Å and hold 41% and 27% of its orbital.", "At a charge of 0 the defect can capture an electron from the conduction-band bottom, which frees 1.34 eV. The atoms then move, by 6.1 amu^½ Å in mass-weighted distance, and give 0.79 eV to phonons, so the emission peaks at 0.55 eV. Of that relaxation, 0.27 eV is the correction for the cell's size, mostly for the ions' polarisation beyond it. The motion and its forces are only those within the cell. By the forces that set off that motion, the phonons' mean energy is 28 meV, and so the Huang–Rhys factor is 28. That makes the band 0.35 eV wide at half its height in the cold, and 0.50 eV at 300 K. The two states' parabolas cross 0.10 eV up, which is the classical barrier to capture without light. Any error in HSE06's gap passes into these energies. Stiff modes rule the phonons' mean energy, so the Huang–Rhys factor is a lower bound. The electron is taken from its band's edge, though by this method it first traps itself in this crystal, by at least 0.64 eV, which would lower the zero-phonon line by as much. In our tests in GaN, this method's emission peaks were 0.15 to 0.9 eV too low.", "In r²SCAN+rVV10 the lowest state at a charge of −1 came from the proton's own structure, and lies 0.35 eV below the best from the other starting structures. From +1 to that state the H stays bonded to S, and one S–S bond lengthens from 2.07 to 3.40 Å.", "H is bonded at −1 as it is at +1, so it isn't a hydride there, and the two electrons are on the host. By this method a hole also traps itself in the perfect crystal, by 0.39 eV, so no more than the rest of its depth binds it to the defect.", "These numbers aren't settled, and are only for information. Counted from the valence-band top, the runs put the level (+1/0) at 0.33 eV.", "H₂ is taken as no richer than at 1000 K and 1 bar, and all else is at 0 K. Steam and hydrogen's other gaseous compounds are counted only as solids at 0 K, so in a crystal that hydrogen reduces easily the true formation energy is higher. With the Fermi level less than 0.40 eV below the conduction-band bottom its energy is below zero, so it would form until it had pushed the Fermi level back.", "Another form of this crystal is 1 meV per atom lower, so this one may be unstable to a distortion that this supercell can't hold."]}, "run_times": {"this_property": ["Our DFT code, r²SCAN single point, 2 runs (12 atoms): 10 s (36 k-points) and 16 s (175 k-points) on 4 vCPUs (AMD EPYC).", "Our DFT code, r²SCAN single point with band energies (12 atoms, 36 k-points, bands at 45 k-points): 9 s on 16 vCPUs (AMD EPYC).", "Our DFT code, r²SCAN single point with band energies, 2 runs (12 atoms, 36 k-points): 13 s (bands at 13 k-points) and 15 s (bands at 11 k-points) on 4 vCPUs (AMD EPYC).", "Our DFT code, HSE06 single point (12 atoms, 36 k-points): 38 s on 16 vCPUs (AMD EPYC).", "Our DFT code, r²SCAN single point with band energies (12 atoms, 80 k-points, bands at 4 k-points): 12 s on 4 vCPUs (AMD EPYC).", "Our DFT code, r²SCAN DFPT Γ-point phonons, permittivity and Born charges with their ground state (12 atoms, 45 k-points, further k-points of its own for the field's response): 40 s on 16 vCPUs (AMD EPYC).", "pydefect, finite-size charge corrections, 28 runs: 2 to 6 s each on 4 vCPUs, summing to 1.7 min.", "Its runs, timed or not, include those on the perfect crystal, and any on an element, but not those behind its hull of competing phases."]}}